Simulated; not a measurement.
{"formula": "Ag2CdSnSe3S", "space_group": "Cm", "property": "point defect", "of": {"defect": "Se vacancy", "site": ["Se", "2a", 0.6324, 0, 0.2278]}, "method": {"name": "HSE06 supercell at one k-point, with the atoms held where r²SCAN+rVV10 left them after a search in PBEsol, and corrected for its size", "program": "VASP 6.6.1, with our DFT code for the band gap and the permittivities, our DFT code for the step to the valence-band top, and pydefect 0.10.1 for the correction", "known_error": "Seven anion vacancies' levels were 0.5 eV from measured ones on average. Any check of this hybrid's levels against measurement, here or in the notes, used r²SCAN's step from the supercell's highest filled level to the valence-band top. None was repeated with the hybrid's own step, which is used here. That step is calculated in our DFT code, and is taken to be the same in VASP."}, "notes": ["Only the nearest neighbours are listed, so longer bonds may be left out.", "The remaining notes are on the crystal's structure and ground state.", "r²SCAN+rVV10 puts Cu's and Ag's filled d levels too high, so such a compound's gap is typically 0.6 to 1.1 eV too narrow, and can close."], "caution": "Some of these results are doubtful; see the notes after them.", "values": {"host_band_gap_eV": 0.82, "stable_charges": [2, 0], "further_charges_may_be_stable": true, "transition_levels": [{"charges": "+2/0", "above_valence_band_eV": 0.15, "below_conduction_band_eV": 0.67}]}, "structure": {"cell": {"a": 8.29, "b": 8.4, "c": 7.368, "beta": 123.9}, "sites": [["Ag", "4b", 0, 0.2329, 0], ["Cd", "2a", 0.4971, 0, 0.4806], ["Sn", "2a", 1.0028, 0, 0.4867], ["Se", "2a", 0.6324, 0, 0.2278], ["Se", "4b", 0.1202, 0.2434, 0.7351], ["S", "2a", 0.1245, 0, 0.253]], "relaxed_in": "r²SCAN+rVV10", "starting_structure": "a calculated one from the Open Quantum Materials Database"}, "ground_state": {"method": "r²SCAN+rVV10", "program": "our DFT code", "energy_above_hull_meV_per_atom": 18, "magnetic_order": "none"}, "notes_on_the_results": {"notes": ["Charges from +2 to 0 were calculated, in a supercell of 48 atoms whose images lie 11.2 Å apart. There, at one mean-value k-point, away from Γ, VASP relaxed eight defect structures with PBEsol, and then, with r²SCAN+rVV10, the best at each charge that the defect held. A relaxation stops, often at its first step in the second functional, once it is predicted to gain under 4 meV more in the first or 8 meV in the second, and that gain is counted. One that runs out of steps may have up to 50 meV left. The size correction (after Kumagai and Oba) uses a static permittivity of 9.9 to 11.5 by axis, from our DFT code's perturbation theory with r²SCAN. That functional gives this crystal a direct gap of only 0.28 eV, so the permittivity is a rough one, from a coarse k-mesh that avoids the points of high symmetry. Of two sites it is on one that may not be the lowest, since their order in PBEsol at a charge of +2 turns on where the size correction is centred. Its other charges were started only there, and on another site its levels may differ.", "VASP then ran HSE06 on three of the defect's structures and on the perfect cell, with the atoms held. Those are the states that were stable in r²SCAN or might become so, and the hybrid hasn't tested any other charge. The valence-band top is the perfect cell's highest level, moved by HSE06's own step from its k-point to the true top, and the gap of 0.8 eV is HSE06's by our DFT code. These values leave out spin–orbit coupling, which narrows the ground state's gap by 0.03 eV. The step from the perfect cell's highest filled level to the valence-band top is 0.21 eV, by two HSE06 runs in our DFT code on r²SCAN+rVV10's structures: the perfect supercell at its one k-point, and the crystal's own cell on a k-mesh. Having only one k-point shifts that level, usually downwards through the exact exchange, and counting the step from it cancels that error.", "As the Fermi level rises through the gap, the defect's charge goes from +2 to 0. (+2/0) lies 0.15 eV above the valence-band top and 0.67 eV below the conduction-band bottom. It takes more than one electron at once (negative U), and there the charge +1 lies 0.30 eV higher. No negative state was found to be stable in the gap.", "Counting from the valence-band top, the study from r²SCAN+rVV10's energies, in the same gap, has (+2/0) at 0.11 eV.", "At a charge of +2, one Sn atom nearby moves 1.2 Å away from the site, and then has 1 S at 2.41 Å and 2 Se at 2.50 Å. At a charge of 0, its nearest Sn (at first 2.56 Å away) moves about 0.6 Å inwards, its 2 nearest Ag (at first 2.65 Å away) move about 0.65 Å outwards, and its nearest Cd (at first 2.66 Å away) moves about 0.8 Å outwards.", "No run was made at a negative charge, since the search stops where PBEsol shows no level of the defect's own for more electrons, so such a state isn't ruled out. That near the valence-band top, and at so high a charge, (+2/0) may not lie in the gap at all, given the error of the correction for the cell's size."]}, "run_times": {"this_property": ["Our DFT code, r²SCAN single point, 2 runs (8 atoms): 12 s (45 k-points) and 30 s (180 k-points) on 4 vCPUs (AMD EPYC).", "Our DFT code, r²SCAN single point with band energies (8 atoms, 120 k-points, bands at 172 k-points): 19 s on 16 vCPUs (AMD EPYC).", "Our DFT code, r²SCAN single point with band energies, 2 runs (8 atoms): 17 s (100 k-points, bands at 4 k-points) and 21 s (120 k-points, bands at 5 k-points) on 4 vCPUs (AMD EPYC).", "Our DFT code, HSE06 single point with band energies, 2 runs (8 atoms, 75 k-points): 1.8 min (bands at 1 k-point) and 2.6 min (bands at 5 k-points) on 16 vCPUs.", "Our DFT code, HSE06 single point (8 atoms, 75 k-points): 2.3 min on 16 vCPUs (Intel Xeon).", "Our DFT code, r²SCAN DFPT permittivity and Born charges with their ground state (8 atoms, 45 k-points): 2.2 min on 16 vCPUs (AMD EPYC).", "Our DFT code, r²SCAN DFPT Γ-point phonons with their ground state (8 atoms, 45 k-points): 7.6 min on 16 vCPUs (AMD EPYC).", "pydefect, finite-size charge corrections, 12 runs: 2 to 4 s each on 4 vCPUs, summing to 29 s.", "Our DFT code, HSE06 single point of the perfect supercell for the step to the valence-band top (48 atoms, 1 k-point): 33 s on 16 vCPUs (Intel Xeon).", "Our DFT code, HSE06 single point with band edges for the step to the valence-band top (8 atoms, 100 k-points): 34 s on 16 vCPUs (Intel Xeon).", "Its runs, timed or not, include those on the perfect crystal, and the semilocal search for the defect's structures."]}}